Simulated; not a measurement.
{"formula": "MgRu2O6", "space_group": "P321", "property": "relaxed structure and formation energy", "method": {"name": "r²SCAN", "program": "dft", "known_error": "On oxides and halides in our tests, it missed measured formation enthalpies by 0.07 eV per atom and volumes by 1% on average. Its competing phases and elements may have used any of our builds. Put on one zero, their energies agreed within 0.13 meV per atom in nine of ten, but about one magnetic run in fifty ended in another state."}, "notes": ["A learned potential took the relaxation's first steps, and DFT finished it. No distortion of lower symmetry was looked for, except any that an order of spins or orbitals brings, so the crystal may be unstable against one.", "The hull is built from a list of measured and predicted phases of these elements, in the same method. Most of those were relaxed by a learned potential and then loosely by DFT, which in a few left the potential's cell as it was.", "In our tests the cohesive energies of 22 transition metals missed by 0.4 eV per atom on average, and a compound carries its elements' errors in proportion.", "A label such as Mg1 counts that element's sites, in the structure's order.", "The formation energy is relative to hcp Mg, hcp Ru and O₂ molecules.", "Without a U, r²SCAN can turn an insulating oxide or halide with moments into a metal.", "The calculation leaves out spin–orbit coupling, which is strong on Ru, and can change or remove the moments, and with them the order and any gap.", "r²SCAN can give a metal moments that are too large, or that the real one lacks, and can choose the wrong order."], "caution": "Some of these results are doubtful; see the notes after them.", "values": {"formation_energy_eV_per_atom": -1.478, "energy_above_hull_meV_per_atom": 52, "cohesive_energy_eV_per_atom": 4.96, "band_gap_eV": 0.0, "states_at_fermi_level_per_eV_per_atom": 0.07, "unenhanced_sommerfeld_coefficient_mJ_per_K2_per_mol_of_atoms": 0.18, "density_g_per_cm3": 5.87, "volume_Å3_per_atom": 10.13, "magnetic_order": "ferrimagnetic", "kind_of_order_is_decided_in_this_method": true, "net_moment_μB_per_formula_unit": 0.01, "dimensions_of_bonding": 3, "is_polar": false, "nearest_neighbours_Å": {"Ru–O": 1.92, "Mg–O": 2.01}, "neighbours": {"Mg1 and Mg2": "6 O at 2.01 Å [MgO₆ octahedron, angles 83 to 95°]", "Ru1 and Ru2": "6 O at 1.92 to 1.97 Å [RuO₆ octahedron, angles 84 to 95°]", "O1, O2 and O3": "2 Ru at 1.92 to 1.97 Å and 1 Mg at 2.01 Å"}, "shortest_distances_of_other_pairs_Å": {"Mg–Ru": 2.9, "Ru–Ru": 3.58}, "lowest_mixture_of_other_formulas": [{"formula": "Ru2O5", "space_group": "C2/c", "share_of_atoms": 0.778, "formation_energy_eV_per_atom": -1.031, "structure_is_from": "Alexandria"}, {"formula": "MgO", "space_group": "Fm-3m", "share_of_atoms": 0.222, "formation_energy_eV_per_atom": -2.973, "structure_is_from": "the Materials Project"}], "energy_above_that_mixture_meV_per_atom": -15}, "structure": {"cell": {"a": 8.559, "c": 4.312}, "sites": [["Mg", "1a", 0, 0, 0], ["Mg", "2d", "1/3", "2/3", 0.4974], ["Ru", "3e", 0.3438, 0, 0], ["Ru", "3f", 0.6775, 0, 0.5], ["O", "6g", 0.1029, 0.5583, 0.2504], ["O", "6g", 0.1107, 0.2307, 0.2436], ["O", "6g", 0.2157, 0.4357, 0.7435]], "relaxed_in": "r²SCAN", "before_relaxation": {"source": "a calculated one from the Alexandria database", "space_group": "P321", "cell": {"a": 8.657, "c": 4.35}, "sites": [["Mg", "1a", 0, 0, 0], ["Mg", "2d", "1/3", "2/3", 0.4987], ["Ru", "3e", 0.3418, 0, 0], ["Ru", "3f", 0.6755, 0, 0.5], ["O", "6g", 0.103, 0.5571, 0.2514], ["O", "6g", 0.1122, 0.2306, 0.2438], ["O", "6g", 0.215, 0.436, 0.745]]}}, "notes_on_the_results": {"notes": ["The states at the Fermi level are averaged over about 0.1 eV. Its bands overlap so little that this average may be what gives it most of them, so they and the Sommerfeld coefficient are only rough.", "Through its 6 O, each Mg shares edges with 3 Ru, and corners with 6 Ru. Through its 6 O, Ru1 shares an edge with 1 Mg, and corners with 4 Mg and 6 Ru (Ru–O–Ru 134°). Through its 6 O, Ru2 shares edges with 2 Mg, and corners with 2 Mg and 6 Ru (Ru–O–Ru 134°).", "The crystal lies 52 meV per atom above another structure of this formula, one from OQMD in space group P4_2/mnm. That structure has a formation energy of −1.529 eV per atom and 10.6 Å³ per atom, and is listed with 18 atoms in its primitive cell. On its own mesh of k-points, that structure's gap is 0.2 eV in r²SCAN (a full calculation may find another magnetic order, and a gap that differs by about 1 eV).", "Its opposed Ru moments are equal, as in an antiferromagnet, and it counts as ferrimagnetic only because no symmetry relates their sites.", "It has no gap, as the valence and conduction bands overlap, by at least 0.08 eV."]}, "run_times": {"relaxation_and_ground_state": ["The learned potential PET-MAD, first guess at the structure, which DFT may not use (27 atoms): 15 s on 4 vCPUs (AMD EPYC).", "r²SCAN single point (27 atoms, 36 k-points, spin-polarised): 5.4 min on 4 vCPUs (AMD EPYC).", "r²SCAN single point, 4 runs (spin-polarised, light settings): from 4.3 min (27 atoms, 128 k-points) to 11 min (54 atoms, 64 k-points) on 16 vCPUs (AMD EPYC), summing to 26 min.", "r²SCAN relaxation, 3 runs (spin-polarised, 6 steps): from 35 s (27 atoms, 180 k-points) to 3.0 min (54 atoms, 48 k-points) on 16 vCPUs (AMD EPYC), summing to 4.4 min.", "r²SCAN single point (27 atoms, 128 k-points, light settings): 37 s on 4 vCPUs (AMD EPYC).", "r²SCAN single point, 13 runs (spin-polarised): from 15 s (27 atoms, 128 k-points, light settings) to 1.7 min (54 atoms, 180 k-points) on 16 vCPUs (AMD EPYC), summing to 9.9 min.", "r²SCAN single point with band energies, 3 runs (27 atoms, 360 k-points, spin-polarised): from 48 s (bands at 12 k-points) to 2.9 min (bands at 318 k-points) on 16 vCPUs (AMD EPYC), summing to 5.3 min.", "Together these used 13 vCPU-hours."]}}